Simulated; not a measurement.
{"formula": "Zn2GeO4", "space_group": "R-3", "property": "an insulator's quasiparticle gap, with spin–orbit coupling", "method": {"name": "G₀W₀ with spin–orbit coupling, starting from the crystal as relaxed in r²SCAN", "program": "dft", "run_in": "G₀W₀ with spin–orbit coupling", "as_run": ["G₀W₀ from r²SCAN, by the DFT code, on the structure that r²SCAN relaxed in the DFT code, with the screening's full dependence on frequency and without phonons. Each band edge is then moved as spin–orbit coupling moves it in r²SCAN. G₀W₀'s gap includes the effect of the self-energy's off-diagonal terms."], "by_quantity": ["band gap, least direct gap: G₀W₀ from r²SCAN, plus r²SCAN's shift by spin–orbit coupling"], "in_general": "One step of many-body perturbation theory corrects the band edges, usually r²SCAN's. With elements beyond Ni, each then moves as spin–orbit coupling moves it in r²SCAN. Excitons and phonons are left out. On 23 heavy-atom crystals it missed measured gaps by 0.2 eV on average and 0.9 at worst, mostly too wide. Beyond those, CsF's was 0.8 too narrow. Those tests extrapolated the basis, where this calculation takes the DFT code's correction for it, and their errors needn't hold where compact d or f levels form a band edge. None of these tests had the self-energy's off-diagonal terms. The DFT code calculates the quasiparticle levels, and r²SCAN's with and without the coupling. Our own scripts extrapolate the first in k-points, apply the DFT code's correction for the incomplete basis and the effect of its off-diagonal terms, interpolate them onto the crystal's denser bands, and add the coupling's effect.", "caveats": ["No parameter was fitted to measurement, but r²SCAN is G₀W₀'s usual start here because it came nearest to measured gaps in tests, which may have included this crystal."]}, "caution": "Some of these results are doubtful; see the notes after them.", "values": {"band_gap_by_G₀W₀_plus_r²SCAN's_shift_by_spin–orbit_coupling_in_eV": 5.01, "least_direct_gap_by_G₀W₀_plus_r²SCAN's_shift_by_spin–orbit_coupling_in_eV": 5.01, "excess_of_the_least_direct_gap_over_the_band_gap_by_G₀W₀_plus_r²SCAN's_shift_by_spin–orbit_coupling_in_eV": 0}, "structure": {"cell": {"a": 14.249, "c": 9.516}, "sites": [["Zn", "18f", 0.0215, 0.2117, 0.0843], ["Zn", "18f", 0.0243, 0.2152, 0.4172], ["Ge", "18f", 0.0196, 0.2143, 0.7498], ["O", "18f", 0.0027, 0.3279, 0.7485], ["O", "18f", 0.0842, 0.2088, 0.9037], ["O", "18f", 0.0877, 0.2106, 0.5976], ["O", "18f", 0.1015, 0.2142, 0.2501]], "relaxed_in": "r²SCAN", "starting_structure": "a measured one from the Crystallography Open Database"}, "notes_on_the_results": {"notes": ["G₀W₀ from r²SCAN, by the DFT code, on the structure that r²SCAN relaxed in the DFT code, with the screening's full dependence on frequency and without phonons. Each band edge is then moved as spin–orbit coupling moves it in r²SCAN. G₀W₀'s gap includes the effect of the self-energy's off-diagonal terms.", "Band gap in G₀W₀, with spin–orbit coupling: 5.01 eV, direct, at Γ. Other k-points, in another valley or along a flat band, lie so near an edge in energy that whether the gap is direct is too close to tell. Taken at face value, the valence band is 0.04 eV lower at the zone-boundary point k = (0.5, 0.5, 0) than at Γ. Here k is in the reciprocal axes of the conventional cell. Without the coupling the band gap is 5.01 eV. The steps and the error that follow are of that gap.", "In r²SCAN, G₀W₀'s two edge states lie 2.73 eV apart. With bare exact exchange in place of r²SCAN's exchange and correlation they would lie 13.1 eV apart, so screening and the bands' mixing together take back 8.0 eV. The quasiparticles' weights Z are 0.77 at the top and 0.84 at the bottom.", "Convergence: 8 k-points, with the screening and the empty bands cut off at 100 eV, give an unconverged 4.50 eV between the two states that form the edges once the basis is corrected, but before the bands mix. Extrapolating the mesh, from 4 and 8 points, changes that by +0.03 eV. The DFT code's own correction for the incomplete basis, taken from two further runs on that finer mesh, one without it and one with it and with the program's own choice of bands and screening cutoff, changes it by +0.57 eV. The self-energy's off-diagonal terms, which let the bands mix, are from one more run on that mesh, and change the gap by −0.09 eV. The numerical error is about ±0.25 eV, mostly from the basis. That error's share from the basis isn't measured for this crystal, but is taken as 40% of the correction, and at least 0.25 eV. That of the mixing isn't estimated, and is left out.", "Where r²SCAN mixes Zn's filled 3d levels into the valence top, the off-diagonal terms can undo part of that and raise the top, though no second code has checked by how much. The weights Z, the gaps between the same states and any remark on the bands' order are for the states before they mix. The compact d levels of Zn converge very slowly with the basis in GW, so where they form a band edge, the gap rests on the DFT code's correction for that basis, and may be off by a few tenths of an eV. But its accuracy isn't established for Zn, where the error may be larger.", "The self-energy's off-diagonal terms, which G₀W₀ usually leaves out, are included here. They change its band gap by −0.09 eV, and that figure may be off by an amount that isn't measured for this crystal."], "on_the_method": {"caveats": ["Where r²SCAN mixes Zn's filled 3d levels into the valence top, the off-diagonal terms can undo part of that and raise the top, though no second code has checked by how much. The weights Z, the gaps between the same states and any remark on the bands' order are for the states before they mix. The compact d levels of Zn converge very slowly with the basis in GW, so where they form a band edge, the gap rests on the DFT code's correction for that basis, and may be off by a few tenths of an eV. But its accuracy isn't established for Zn, where the error may be larger.", "The self-energy's off-diagonal terms, which G₀W₀ usually leaves out, are included here. They change its band gap by −0.09 eV, and that figure may be off by an amount that isn't measured for this crystal.", "The numerical error is about ±0.25 eV, mostly from the basis. That error's share from the basis isn't measured for this crystal, but is taken as 40% of the correction, and at least 0.25 eV. That of the mixing isn't estimated, and is left out."], "uncertainty_of_the_calculation": {"band gap": "0.25 eV"}}}, "run_times": {"this_calculation": ["G₀W₀@r²SCAN quasiparticle energies with their ground state, 2 runs (42 atoms, 1,452 bands, 100 eV screening cutoff): 29 s (4 k-points) and 29 s (2×2×2 k-mesh) on 16 vCPUs (AMD EPYC).", "G₀W₀@r²SCAN quasiparticle energies without the basis correction, with their ground state (42 atoms, 2×2×2 k-mesh, 1,452 bands, 100 eV screening cutoff): 88 s on 16 vCPUs (Intel Xeon).", "G₀W₀@r²SCAN quasiparticle energies with the basis correction, with their ground state (42 atoms, 2×2×2 k-mesh, 917 bands, 101 eV screening cutoff): 83 s on 16 vCPUs (Intel Xeon).", "G₀W₀@r²SCAN quasiparticle energies with the basis correction and off-diagonal terms, with their ground state (42 atoms, 2×2×2 k-mesh, 917 bands, 101 eV screening cutoff): 68 s on 16 vCPUs (Intel Xeon).", "r²SCAN single point with band energies (42 atoms, 3×3×3 k-mesh, bands at 1 k-point): 9 s on 16 vCPUs (Intel Xeon).", "r²SCAN+SOC single point with band energies (42 atoms, 3×3×3 k-mesh, with a search for the band edges over many further k-points): 27 s on 16 vCPUs (AMD EPYC).", "Together these used 89 vCPU-minutes."]}}